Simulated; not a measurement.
{"formula": "SrSc2S4", "space_group": "Pnma", "property": "point defect", "of": {"defect": "Cl on S's site", "site": ["S", "4c", 0.3777, 0.25, 0.5269]}, "method": {"name": "r²SCAN supercell at one k-point, searched from several starting structures in PBEsol, corrected for its size, and set against HSE06's band edges", "program": "VASP 6.6.1, with our DFT code for the band edges and the permittivity, and pydefect 0.10.1 for the correction", "known_error": "Twenty donors' levels were 0.15 eV from measured ones on average, but the seven deeper than 0.1 eV were 0.4 off and the worst 1.4; formation energies were 0.5 eV off for Schottky and Frenkel pairs, nearly all in halides, and a like calculation of neutral oxygen vacancies was 0.8 eV off."}, "notes": ["Only the nearest neighbours are listed, so longer bonds may be left out.", "The remaining notes are on the crystal's structure and ground state.", "The gap in r²SCAN is typically 20 to 30% too narrow, by our tests."], "caution": "Some of these results are doubtful; see the notes after them.", "values": {"host_band_gap_eV": 2.33, "stable_charges": [1, 0], "transition_levels": [{"charges": "+1/0", "above_valence_band_eV": 2.3, "below_conduction_band_eV": 0.03, "kind": "shallow donor"}], "formation_energy_with_fermi_level_at_valence_band_top_eV": {"+1": -1.46, "0": 0.84}, "formation_energy_with_fermi_level_in_mid_gap_eV": -0.29, "growth_for_these_energies": {"favours_the_defect": "most", "chemical_potentials_from_elements_at_0_K_eV": {"Cl": -3.08, "S": -2.54}, "in_equilibrium_with": ["solid SrS from the Materials Project", "solid SrCl₂ from the Materials Project", "solid Sc₅S₆ from Alexandria"]}}, "structure": {"cell": {"a": 11.692, "b": 3.793, "c": 13.707}, "sites": [["Sr", "4c", 0.2392, 0.25, 0.1661], ["Sc", "4c", 0.0598, 0.25, 0.3903], ["Sc", "4c", 0.0811, 0.25, 0.9014], ["S", "4c", 0.0863, 0.25, 0.5747], ["S", "4c", 0.2964, 0.25, 0.8398], ["S", "4c", 0.3777, 0.25, 0.5269], ["S", "4c", 0.4721, 0.25, 0.2844]], "relaxed_in": "r²SCAN", "starting_structure": "a measured one from the Crystallography Open Database"}, "ground_state": {"method": "r²SCAN", "program": "our DFT code", "energy_above_hull_meV_per_atom": 0, "magnetic_order": "none"}, "notes_on_the_results": {"notes": ["Charges from +1 to −1 were calculated, in a supercell of 84 atoms whose images lie 11.4 Å apart. There, at one mean-value k-point, away from Γ, VASP relaxed twelve defect structures with PBEsol, and then, with r²SCAN, the best at each charge that the defect held. A relaxation stops, often at its first step in the second functional, once it is predicted to gain under 4 meV more in the first or 8 meV in the second, and that gain is counted. One that runs out of steps may have up to 50 meV left. The size correction (after Kumagai and Oba) uses a static permittivity of 15.1 to 18.8 by axis. Of three sites it is on the one that is lowest at a charge of +1, by 0.06 and 0.07 eV in PBEsol. Its other charges were started only there, and on another site its levels may differ. Of the four sites that S has, only three were calculated.", "Aligned by the mean electrostatic potential, HSE06's valence-band top lies 0.34 eV below r²SCAN's, and its conduction-band bottom 0.26 eV above r²SCAN's, whose gap is 1.73 eV with the supercell's settings. Unless it is said below, a deep level stays put while those edges move, so its depth changes by that edge's shift.", "The level (+1/0) is shallow: no deeper state of its electron was found by a search that began in PBEsol, and a hydrogen-like model with a calculated band mass of 0.64 free-electron masses binds it by roughly 0.031 eV.", "At a charge of +1, it has 3 Sc at 2.72 to 2.76 Å and 2 Sr at 3.07 Å, where S had 3 Sc at 2.57 to 2.61 Å and 2 Sr at 3.02 Å.", "At a charge of −1 the extra electrons spread widely from each of the search's usual starting structures that settled in PBEsol, whose conduction band lies too low. So four distorted starting structures were relaxed again at a k-point where that band lies 0.40 eV higher. None gave a settled structure with those electrons localised in the gap. A DX centre isn't ruled out.", "Cl₂ is taken as no richer than at 1000 K and 1 bar, and all else is at 0 K. With the Fermi level less than 1.46 eV above the valence-band top its energy is below zero, so it would form until it had pushed the Fermi level back."]}, "run_times": {"this_property": ["Our DFT code, r²SCAN single point (28 atoms, 20 k-points): 49 s on 4 vCPUs (Intel Xeon Platinum 8259CL).", "Our DFT code, HSE06 single point with band energies (28 atoms, 24 k-points, bands at 2 k-points): 4.1 min on 32 vCPUs (AMD EPYC).", "Our DFT code, r²SCAN single point with band energies (28 atoms, 48 k-points, bands at 4 k-points): 11 s on 16 vCPUs (AMD EPYC).", "Our DFT code, r²SCAN DFPT Γ-point phonons, permittivity and Born charges with their ground state (28 atoms, 24 k-points, further k-points of its own for the field's response): 2.6 min on 16 vCPUs (AMD EPYC).", "pydefect, finite-size charge corrections, 12 runs: 2 to 3 s each on 4 vCPUs (AMD EPYC), summing to 25 s.", "Its runs, timed or not, include those on the perfect crystal, and any on an element, but not those behind its hull of competing phases."]}}